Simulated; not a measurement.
{"formula": "Ba3SrCa2W2O12", "space_group": "P1", "property": "large polarons", "method": {"name": "r²SCAN, by Fröhlich's model and Feynman's solution of it, from the band masses, the Born charges and the vibrations at Γ", "program": "dft", "known_error": "In our tests on six simple semiconductors and halides, the electrons' coupling lay within 20% of the value that follows from measurements in five (listed by Devreese, arXiv:cond-mat/0004497) and was half of it in CuCl (whose measured phonon we took from memory), and holes, edges of d or f bands and compounds of Pb, Bi or Po weren't tested."}, "notes": ["Spin–orbit coupling is left out. Where an edge is made of the levels of W, other than s levels, it can change that carrier's mass severalfold, and the other values change with the mass.", "Masses are in electron masses, at the polar phonons' energy from each band edge, and α is the Fröhlich coupling. The model leaves out short-range forces, which can trap a carrier whatever its α.", "The remaining notes are on the crystal's structure and ground state.", "In a wide-gap oxide of Ti, V, Nb, Ta, Mo or W, the gap in r²SCAN is typically 0 to 15% below the measured edge of absorption, by our tests."], "structure": {"cell": {"a": 5.899, "b": 5.933, "c": 10.186, "alpha": 73.31, "beta": 73.38, "gamma": 60.28}, "sites": [["Ba", "1a", 0, 0, 0], ["Ba", "1a", 0.2483, 0.2528, 0.2497], ["Ba", "1a", 0.5037, 0.498, 0.4997], ["Sr", "1a", 0.7371, 0.7574, 0.7556], ["Ca", "1a", 0.3742, 0.3765, 0.8724], ["Ca", "1a", 0.8753, 0.8751, 0.3777], ["W", "1a", 0.1252, 0.1252, 0.6278], ["W", "1a", 0.6261, 0.6258, 0.123], ["O", "1a", -0.0036, 0.455, 0.501], ["O", "1a", 0.0731, 0.9653, 0.5067], ["O", "1a", 0.1542, 0.3104, 0.745], ["O", "1a", 0.2762, 0.7945, 0.7516], ["O", "1a", 0.2724, 0.7233, 0.2272], ["O", "1a", 0.4852, 0.0343, 0.5312], ["O", "1a", 0.5022, 0.956, -0.0042], ["O", "1a", 0.5616, 0.4726, 1.0036], ["O", "1a", 0.6925, 0.7811, 0.2413], ["O", "1a", 0.7498, 0.2914, 0.2473], ["O", "1a", 0.7749, 0.1886, 0.7291], ["O", "1a", 0.9816, 0.5292, 0.0221]], "relaxed_in": "r²SCAN", "starting_structure": "a calculated one from the Materials Project"}, "values": {"electron_frohlich_coupling": null, "electron_polaron_binding_meV": null, "electron_polaron_mass_m_e": null, "hole_frohlich_coupling": null, "hole_polaron_binding_meV": null, "hole_polaron_mass_m_e": null, "mean_longitudinal_polar_phonon_meV": 61}, "ground_state": {"method": "r²SCAN", "program": "dft", "energy_above_hull_meV_per_atom": 8, "magnetic_order": "none"}, "notes_on_the_results": {"notes": ["ε∞ is 4.13 and ε₀ is 25.3, and 1/ε∞ − 1/ε₀, as a mean over directions, is 0.202. The longitudinal polar modes that screen most lie between 26 and 89 meV. One mean stands for them only roughly.", "Electrons: the conductivity mass is 0.94, and α uses ⟨√m⟩² = 1.0. Summed over the polar modes, α is 3.20, and with a mean phonon of 61 meV the length √(ħ/2mω) is 7.7 Å. The polaron is bound by 204 meV, and its mass is 2.1. With the band's anisotropy, the coupling is taken to add to the polaron's mass as α = 3.65 would in a round band. By direction and band, the masses run from about 0.66 to 3.1 or more, so one mass stands for them only roughly. None of these numbers for the electrons counts as a value, since in r²SCAN another valley, or a flat stretch of the band, lies within 0.05 eV of their edge, and the model leaves that out.", "Holes: the conductivity mass is 4.0, and α uses ⟨√m⟩² = 5.6. Summed over the polar modes, α is 7.43, and with a mean phonon of 61 meV the length √(ħ/2mω) is 3.4 Å. The polaron is bound by 531 meV, and its mass is 120. By direction and band, the masses run from about 3.1 to 12 or more, so one mass stands for them only roughly. The polaron's binding and mass are unsure, since so strongly coupled a carrier may well trap itself and hop, which a large polaron's model doesn't describe. None of these numbers for the holes counts as a value, since in r²SCAN another valley, or a flat stretch of the band, lies within 0.05 eV of their edge, and the model leaves that out."]}, "run_times": {"this_property": ["r²SCAN DFPT Γ-point phonons, permittivity and Born charges with their ground state (20 atoms, 32 k-points, further k-points of its own for the field's response): 5.9 min on 4 vCPUs (Intel Xeon Platinum 8375C).", "r²SCAN single point with band energies, 6 runs (20 atoms, 32 k-points): from 8 s (bands at 37 k-points) to 33 s (bands at 189 k-points) on 16 vCPUs, summing to 1.9 min.", "r²SCAN single point with band energies, 2 runs (20 atoms, 32 k-points): 29 s (bands at 2 k-points) and 47 s (bands at 15 k-points) on 4 vCPUs (Intel Xeon).", "Together these used 60 vCPU-minutes."]}}